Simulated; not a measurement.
{"formula": "CuMn2Fe3(PO4)6", "space_group": "P1", "property": "orbital make-up of the electronic states", "method": {"name": "r²SCAN+U (U = 3 eV on Cu, 1.7 eV on Mn and 2.5 eV on Fe), with Löwdin's projections of the states", "program": "our DFT code", "known_error": "In our tests on eleven compounds of Cr to Ni, VASP's U, which acts on other orbitals than our DFT code's, gave the d states 1 to 9 points more of the valence edge, in one made the lowest empty state another band's, and moved the d states' centre up by up to 0.4 eV and the anion's p down by up to 0.6 in the five where those were compared, while another choice of orbitals often changes a share by 10 to 60% of itself."}, "notes": ["Our DFT code projects the states on free atoms' orbitals, made orthogonal by Löwdin's method, and our own script averages over energy, so counts and shares are approximate.", "A shell's centre is the mean energy of the middle 80% of its filled states, over all its element's atoms, and its marks are the means around their 10% and 90% points. Its count includes its share of the bonds, so a formally empty shell has one too.", "What a shell has below the lowest energy that is counted, as in the 2s bands of N, O and F, is left out, so its count can be short.", "Energies are from the valence-band top, and states are counted down to −12 eV. A shell may have gaps between its marks, so its centre is a mean and needn't be a level. Weight in a distant band can pull a mark far out, and the centre too.", "The U lowers the filled states of the shell that it acts on and raises the empty ones, so these figures depend on its size.", "The shares of the highest filled and the lowest empty state are means over any states that are degenerate with them. Those within 0.3 eV can differ, since a flatter band nearby can outweigh that state.", "The rest of the states lies in shells that aren't named, such as most elements' outer s, or in no orbital, as between the atoms. Most metals' empty p shells aren't projected on, so their neighbours' counts and shares take in part of that weight.", "The remaining notes are on the crystal's structure and ground state.", "In our tests on ten oxides and oxychlorides of divalent Cu, the gap in r²SCAN with a U missed measured ones by 0.4 eV on average, and was from 1.0 too narrow to 0.4 too wide.", "r²SCAN+U can choose the wrong magnetic order, or give one to a crystal that really has none.", "Where Cu is beyond divalent, the gap and the moments can be false: r²SCAN with a U gave both to LaCuO₃, whose films are paramagnetic metals (Wang et al., arXiv:2504.07369, 2025).", "With a U, an order of the d orbitals can distort a crystal far more than it really does."], "caution": "The crystal's structure or ground state is in some doubt; see the notes after the results.", "values": {"filled_shells": {"Cu 3d": {"electrons_per_atom": 8.9, "centre_eV": -4.84, "lower_mark_eV": -7.0, "upper_mark_eV": -2.3}, "Mn 3d": {"electrons_per_atom": 4.8, "centre_eV": -3.86, "lower_mark_eV": -6.3, "upper_mark_eV": -1.5}, "Fe 3d": {"electrons_per_atom": 5.6, "centre_eV": -5.76, "lower_mark_eV": -7.8, "upper_mark_eV": -1.9}, "P 3p": {"electrons_per_atom": 1.0, "centre_eV": -5.29, "lower_mark_eV": -7.3, "upper_mark_eV": -2.5}, "O 2p": {"electrons_per_atom": 5.1, "centre_eV": -3.13, "lower_mark_eV": -7.1, "upper_mark_eV": -0.6}}, "shares_within_0.3_eV_of_the_valence_band_top_percent": {"O 2p": 90, "Fe 3d": 4, "Mn 3d": 3, "Cu 3d": 1, "the rest": 2}, "shares_within_0.3_eV_of_the_conduction_band_bottom_percent": {"O 2p": 49, "Cu 3d": 36, "Mn 3d": 8, "P 3p": 1, "Fe 3d": 1, "the rest": 5}, "shares_of_the_highest_filled_state_percent": {"O 2p": 84, "Fe 3d": 7, "Mn 3d": 6, "Cu 3d": 1, "the rest": 2}, "shares_of_the_lowest_empty_state_percent": {"O 2p": 44, "Cu 3d": 38, "Mn 3d": 10, "P 3p": 2, "the rest": 6}, "other_spins_edge_below_the_valence_band_top_eV": 0.19, "other_spins_edge_above_the_conduction_band_bottom_eV": 2.27, "top_and_bottom_have_opposite_spins": false}, "structure": {"cell": {"a": 8.193, "b": 8.202, "c": 8.536, "alpha": 93.49, "beta": 117.65, "gamma": 116.9}, "sites": [["Cu", "1a", 0, 0, 0], ["Mn", "1a", 0.3013, 0.364, 0.6637], ["Mn", "1a", 0.3021, 0.8674, 0.1614], ["Fe", "1a", 0.0038, 0.5068, 0.5007], ["Fe", "1a", 0.603, 0.2258, 0.8288], ["Fe", "1a", 0.6029, 0.7286, 0.3257], ["P", "1a", 0.0909, 0.9271, 0.6993], ["P", "1a", 0.0982, 0.4083, 0.915], ["P", "1a", 0.5067, 0.3204, 0.4146], ["P", "1a", 0.5149, 0.8047, 0.6331], ["P", "1a", 0.778, 0.1091, 0.1967], ["P", "1a", 0.8305, 0.6237, 0.1301], ["O", "1a", 0.0083, 0.7805, 0.103], ["O", "1a", 0.1055, 0.7636, 0.6287], ["O", "1a", 0.1327, 0.2552, 0.9867], ["O", "1a", 0.1357, 0.9291, 0.8964], ["O", "1a", 0.1452, 0.4229, 0.7562], ["O", "1a", 0.266, 0.6137, 0.074], ["O", "1a", 0.276, 0.1312, 0.7266], ["O", "1a", 0.3288, 0.5984, 0.6015], ["O", "1a", 0.3417, 0.1163, 0.2568], ["O", "1a", 0.4616, 0.3073, 0.5742], ["O", "1a", 0.4702, 0.8063, 0.4376], ["O", "1a", 0.475, 0.4753, 0.3454], ["O", "1a", 0.5087, 0.9685, 0.7138], ["O", "1a", 0.5964, 0.952, 0.2221], ["O", "1a", 0.6371, 0.4722, 0.934], ["O", "1a", 0.6582, 0.1877, 0.0636], ["O", "1a", 0.7214, 0.8095, 0.77], ["O", "1a", 0.7351, 0.366, 0.4861], ["O", "1a", 0.7398, 0.7049, 0.2068], ["O", "1a", 0.8683, 0.0233, 0.1254], ["O", "1a", 0.8711, 0.3654, 0.8418], ["O", "1a", 0.8794, 0.9103, 0.5618], ["O", "1a", 0.956, 0.5518, 0.2684], ["O", "1a", 0.9688, 0.2598, 0.3955]], "relaxed_in": "r²SCAN+U (U = 3 eV on Cu, 1.7 eV on Mn and 2.5 eV on Fe)", "starting_structure": "a calculated one from the Materials Project"}, "ground_state": {"method": "r²SCAN+U", "program": "our DFT code", "energy_above_hull_meV_per_atom": 86, "magnetic_order": "ferrimagnetic"}, "notes_on_the_results": {"notes": ["The remaining notes are on the crystal's structure and ground state.", "The crystal's relaxation began in space group R3 with 36 atoms in the primitive cell, and didn't keep that symmetry.", "The electrons with a U may settle in several states, and this is the lowest that a search found in this cell."]}, "run_times": {"this_property": ["Our DFT code, r²SCAN+U single point with density of states (72 atoms, 48 k-points, 256-point k-mesh for the density of states, spin-polarised): 50 min on 16 vCPUs (AMD EPYC)."]}}